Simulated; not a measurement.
{"material": "amorphous SiO₂/largely crystalline HfO₂ with an oxide layer of 75% Sr and 25% Lu", "family": "dipole layers between amorphous silica and largely crystalline hafnia", "design": {"dopant": "Sr", "codopant": "Lu", "share": 25}, "added_cations_1e14_per_cm2": {"Lu": 1.81, "Sr": 5.44}, "method": "Learned potentials made this structure. NEP89 quenched the two films, and PET-MAD relaxed them, and then, with every mass set to 25 u, melted the middle of the stack at 5000 K, held it at 3200 K for 4.5 ps, cooled it to 1400 K in 9 ps and then to 100 K, and relaxed it. r²SCAN at 500 eV (PAW, Γ point, dipole correction) then relaxed it for up to 12 steps, towards 0.12 eV/Å. Atoms tagged 0 stayed where the potentials put them, and those tagged 2 moved as one body. The undoped stacks' and crystalline oxides' values were calculated beforehand in the DFT code, with the same PAW files. A threshold shift is the vacuum step of a blank, which is the same stack with a layer of HfO₂, less this stack's.", "check_against_measurements": "This method missed its check: for six elements, differences between mean shifts were 0.32 V off, where 0.25 was allowed and predicting no change gives 0.44. That supports a large change's direction, and not its size. The other quantities are unchecked. No measured shift was compared for Lu. Measured with Sr alone, in other stacks: the most negative of five caps of unknown dose (Kirsch et al., Applied Physics Letters, 2008), whose shifts were 0.25 to 0.6 V in size (Sivasubramani et al., VLSI Symposium 2007).", "limits": "There is no silicon channel, gate metal or fixed charge, and the layer was put at the interface by hand. The potentials have no explicit long-range electrostatics. PET-MAD's energies favour large dipoles more than r²SCAN's do, so it probably exaggerates differences between layers. The slab's free faces can set its gap. The melt's height is fixed by an assumed volume for each oxide, which the added thickness mostly repeats.", "note": "This is one small glass. Its step scatters from glass to glass by 0.6 to 1.2 V, depending on the layer, so only the mean of many is a prediction. A state's shares are as the DFT code divides it among the atoms, and another division would give other shares.", "zero_of_the_shifts": "The blank only adds HfO₂ to HfO₂, which should shift nothing, yet its vacuum step lies 0.26 ± 0.05 V from that of the stack with no layer, for an unknown cause. So the zero of these shifts is unsure by about that much, and those from the blank were mostly more negative than the measured ones.", "threshold_shift_of_all_cells_V": {"mean": -1.041, "standard_error": 0.085, "cells": 128, "mean_from_the_stack_with_no_layer": -0.776}, "r2SCAN": {"vacuum_step_hafnia_less_silica_eV": -0.216, "slab_gap_eV": 3.808, "highest_filled_state_shares": {"Si": 0.0, "O": 0.93, "Hf": 0.04, "Lu": 0.03, "Sr": 0.0}, "lowest_empty_state_shares": {"Si": 0.11, "O": 0.61, "Hf": 0.04, "Lu": 0.01, "Sr": 0.24}, "threshold_shift_V": -1.701, "largest_force_left_eV_per_angstrom": 0.106, "dopants": {"Lu": {"effective_coordination_number": 6.31, "oxygen_bond_angstrom": 2.242, "share_of_its_oxygens_on_Si": 0.15, "share_of_its_oxygens_on_Hf": 1.0}, "Sr": {"effective_coordination_number": 5.65, "oxygen_bond_angstrom": 2.511, "share_of_its_oxygens_on_Si": 0.76, "share_of_its_oxygens_on_Hf": 0.28}}, "Si_O_Si_bridges": 43, "oxygens_on_one_Si": 11, "O_O_bonds": 0}, "structure_from_the_learned_potentials": {"cell_angstrom": [10.5, 10.5, 29.0], "elements": "Si Si O O Si O Si O O O O O Si O O O Si O O O O Si O O Si O O O O O Si O O O O O O Si O O Si O O O Si O O O O O O Si O Si O O O Si O Si Si O Si Si Si Si Si O Si O Si O O O O Hf O Hf O O Hf O O Hf Hf Hf O Hf Hf O Hf O O O O O O O O Hf Hf O O O Hf Hf O Hf O O O O O Hf O O Hf Hf O O O Hf O O O O O Hf O O O Hf Hf O O O O Hf Hf Hf O O O O O Lu Sr Sr O O Sr Sr O O Sr O O O O Lu Sr", "tags": "11101100101010010100111100111001100011101110011100100000011110100000011022212222111112112111122221212221221222112112221111211121112221221121212111111111111111111", "positions_angstrom": [[0.785, 8.047, 10.554], [0.868, 3.107, 11.958], [9.759, 7.825, 9.845], [8.092, 8.083, 7.715], [0.062, 2.14, 8.906], [6.977, 2.152, 14.163], [3.524, 4.917, 7.741], [3.116, 3.634, 6.796], [2.227, 10.392, 14.285], [4.098, 6.416, 5.249], [6.022, 1.546, 11.871], [0.769, 2.7, 5.82], [2.719, 1.402, 13.87], [2.774, 8.664, 6.219], [2.64, 6.227, 7.382], [7.39, 1.184, 9.813], [5.498, 5.743, 5.881], [0.109, 2.778, 10.511], [1.29, 6.825, 5.293], [4.812, 10.078, 5.813], [3.424, 2.639, 17.745], [2.547, 5.45, 10.62], [1.999, 4.269, 11.575], [4.225, 10.43, 10.727], [6.309, 0.128, 6.007], [5.06, 5.32, 7.388], [1.818, 9.147, 9.945], [3.906, 5.917, 11.383], [3.169, 4.665, 9.316], [6.863, 2.955, 7.45], [2.055, 2.389, 6.776], [5.178, 1.682, 9.342], [5.137, 7.969, 12.346], [10.346, 6.828, 7.634], [1.585, 2.335, 8.334], [8.13, 5.674, 8.728], [7.73, 8.198, 13.065], [6.429, 8.935, 12.583], [6.616, 9.69, 11.101], [6.619, 6.899, 5.825], [5.883, 1.217, 13.512], [10.078, 0.671, 9.048], [8.377, 5.285, 11.357], [3.594, 10.123, 8.248], [2.75, 7.057, 5.988], [6.477, 3.977, 10.212], [1.44, 6.562, 10.42], [6.286, 6.626, 10.349], [6.418, 1.572, 5.248], [9.166, 7.465, 5.393], [4.123, 7.99, 9.829], [3.431, 10.082, 6.642], [10.021, 4.987, 5.883], [7.791, 7.989, 6.108], [2.642, 0.963, 6.278], [6.151, 4.342, 5.274], [6.517, 0.387, 7.592], [2.265, 2.25, 16.641], [0.382, 8.486, 12.038], [3.413, 9.454, 9.698], [5.814, 0.572, 10.545], [9.66, 3.036, 7.803], [7.308, 5.343, 10.164], [9.029, 7.041, 8.554], [10.364, 6.546, 6.023], [6.956, 3.012, 5.817], [6.589, 1.735, 8.478], [8.534, 3.008, 5.421], [9.867, 3.431, 6.228], [1.898, 1.933, 12.53], [4.916, 7.156, 10.97], [7.341, 9.453, 5.555], [5.855, 7.414, 23.746], [8.247, 9.163, 21.739], [3.047, 0.413, 23.694], [0.152, 9.819, 14.055], [5.526, 2.164, 21.935], [9.664, 0.41, 22.224], [5.854, 0.414, 23.746], [2.998, 9.164, 21.737], [0.102, 7.339, 18.471], [4.239, 0.684, 20.008], [9.283, 2.275, 18.018], [10.482, 4.042, 18.415], [7.956, 2.148, 19.573], [6.999, 9.163, 23.324], [1.247, 5.695, 18.113], [2.772, 2.136, 19.717], [4.413, 7.414, 22.22], [9.252, 5.685, 18.072], [2.528, 9.114, 19.7], [3.958, 9.311, 18.345], [6.511, 5.786, 17.945], [5.526, 5.663, 21.934], [2.997, 2.164, 21.737], [0.605, 0.41, 23.75], [2.997, 5.667, 21.737], [9.38, 0.346, 19.988], [8.295, 3.914, 23.698], [7.845, 5.711, 19.586], [1.751, 5.66, 23.324], [5.854, 3.914, 23.748], [0.276, 9.162, 21.936], [6.575, 9.172, 17.918], [7.0, 5.663, 23.325], [1.75, 2.161, 23.324], [9.353, 7.404, 20.093], [7.0, 2.162, 23.325], [0.605, 3.911, 23.752], [3.046, 3.913, 23.692], [6.785, 7.46, 19.811], [4.042, 7.41, 20.04], [8.247, 2.164, 21.74], [5.225, 7.36, 18.242], [2.558, 2.484, 15.059], [3.047, 7.414, 23.695], [9.663, 7.411, 22.225], [4.414, 3.914, 22.22], [1.609, 0.467, 19.601], [6.419, 2.11, 18.017], [1.524, 3.747, 19.701], [2.692, 5.624, 19.611], [0.275, 5.661, 21.938], [0.895, 3.08, 16.85], [3.968, 5.707, 18.126], [6.879, 3.932, 19.797], [0.274, 2.162, 21.939], [3.312, 9.47, 16.414], [9.363, 3.915, 20.108], [1.482, 7.399, 19.984], [0.607, 7.411, 23.749], [1.752, 9.16, 23.323], [9.663, 3.911, 22.225], [9.256, 8.916, 17.971], [8.296, 7.414, 23.699], [8.296, 0.412, 23.697], [9.569, 0.542, 12.977], [5.473, 0.361, 18.318], [4.414, 0.415, 22.221], [7.982, 9.145, 19.598], [5.525, 9.164, 21.934], [6.893, 0.369, 19.827], [8.247, 5.665, 21.739], [4.071, 3.879, 20.092], [10.288, 3.598, 13.022], [0.026, 0.249, 17.945], [7.913, 8.93, 15.776], [9.524, 6.572, 12.966], [4.708, 0.286, 16.376], [4.292, 1.561, 13.542], [9.051, 10.074, 10.788], [8.219, 2.868, 11.728], [1.45, 8.812, 17.818], [9.901, 0.17, 15.739], [9.255, 2.34, 15.145], [6.081, 10.104, 13.7], [4.477, 7.891, 16.354], [1.972, 0.685, 16.908], [10.003, 8.119, 14.727], [5.33, 3.989, 18.32], [4.386, 3.192, 11.089]]}, "structure_after_r2SCAN": {"cell_angstrom": [10.5, 10.5, 29.0], "elements": "Si Si O O Si O Si O O O O O Si O O O Si O O O O Si O O Si O O O O O Si O O O O O O Si O O Si O O O Si O O O O O O Si O Si O O O Si O Si Si O Si Si Si Si Si O Si O Si O O O O Hf O Hf O O Hf O O Hf Hf Hf O Hf Hf O Hf O O O O O O O O Hf Hf O O O Hf Hf O Hf O O O O O Hf O O Hf Hf O O O Hf O O O O O Hf O O O Hf Hf O O O O Hf Hf Hf O O O O O Lu Sr Sr O O Sr Sr O O Sr O O O O Lu Sr", "tags": "11101100101010010100111100111001100011101110011100100000011110100000011022212222111112112111122221212221221222112112221111211121112221221121212111111111111111111", "positions_angstrom": [[0.736, 8.097, 10.556], [0.732, 3.171, 11.841], [9.735, 7.816, 9.834], [8.092, 8.083, 7.715], [0.047, 2.13, 8.875], [6.707, 2.249, 14.138], [3.524, 4.917, 7.741], [3.116, 3.634, 6.796], [1.971, 10.58, 14.156], [4.098, 6.416, 5.249], [5.934, 1.581, 11.819], [0.769, 2.7, 5.82], [2.514, 1.551, 13.671], [2.774, 8.664, 6.219], [2.64, 6.227, 7.382], [7.371, 1.24, 9.811], [5.498, 5.743, 5.881], [-0.011, 2.844, 10.404], [1.29, 6.825, 5.293], [4.812, 10.078, 5.813], [3.046, 3.116, 17.363], [2.492, 5.482, 10.596], [1.897, 4.308, 11.512], [4.12, 10.481, 10.722], [6.309, 0.128, 6.007], [5.06, 5.32, 7.388], [1.759, 9.192, 9.93], [3.869, 5.907, 11.347], [3.12, 4.683, 9.296], [6.863, 2.955, 7.45], [2.055, 2.389, 6.776], [5.143, 1.683, 9.29], [5.033, 7.986, 12.292], [10.346, 6.828, 7.634], [1.585, 2.335, 8.334], [8.13, 5.674, 8.728], [7.596, 8.281, 12.999], [6.289, 8.996, 12.503], [6.49, 9.71, 11.008], [6.619, 6.899, 5.825], [5.669, 1.286, 13.451], [10.09, 0.646, 8.95], [8.286, 5.352, 11.378], [3.594, 10.123, 8.248], [2.75, 7.057, 5.988], [6.414, 4.02, 10.17], [1.422, 6.631, 10.43], [6.228, 6.668, 10.28], [6.418, 1.572, 5.248], [9.166, 7.465, 5.393], [4.052, 8.009, 9.802], [3.431, 10.082, 6.642], [10.021, 4.987, 5.883], [7.791, 7.989, 6.108], [2.642, 0.963, 6.278], [6.151, 4.342, 5.274], [6.517, 0.387, 7.592], [1.89, 2.705, 16.273], [0.284, 8.572, 12.01], [3.35, 9.477, 9.696], [5.709, 0.603, 10.515], [9.66, 3.036, 7.803], [7.259, 5.38, 10.151], [9.029, 7.041, 8.554], [10.364, 6.546, 6.023], [6.956, 3.012, 5.817], [6.589, 1.735, 8.478], [8.534, 3.008, 5.421], [9.867, 3.431, 6.228], [1.717, 1.927, 12.284], [4.854, 7.159, 10.921], [7.341, 9.453, 5.555], [5.388, 7.86, 23.35], [7.78, 9.609, 21.342], [2.58, 0.86, 23.297], [-0.121, 10.054, 13.897], [5.059, 2.61, 21.538], [9.197, 0.856, 21.828], [5.388, 0.861, 23.35], [2.531, 9.611, 21.34], [-0.309, 7.766, 18.077], [3.828, 1.16, 19.601], [8.934, 2.689, 17.617], [10.086, 4.488, 18.007], [7.538, 2.588, 19.176], [6.532, 9.609, 22.927], [0.846, 6.13, 17.718], [2.348, 2.552, 19.328], [3.946, 7.86, 21.823], [8.844, 6.125, 17.646], [2.115, 9.516, 19.328], [3.596, 9.729, 18.022], [6.116, 6.238, 17.526], [5.059, 6.109, 21.538], [2.53, 2.611, 21.34], [0.138, 0.857, 23.353], [2.53, 6.113, 21.341], [8.937, 0.808, 19.604], [7.828, 4.361, 23.302], [7.431, 6.15, 19.184], [1.284, 6.107, 22.928], [5.388, 4.361, 23.351], [-0.191, 9.609, 21.54], [6.182, 9.614, 17.526], [6.533, 6.109, 22.928], [1.283, 2.608, 22.928], [8.908, 7.812, 19.691], [6.533, 2.609, 22.928], [0.138, 4.358, 23.356], [2.579, 4.36, 23.296], [6.34, 7.895, 19.423], [3.589, 7.825, 19.654], [7.78, 2.611, 21.343], [4.801, 7.79, 17.871], [2.296, 2.774, 14.696], [2.58, 7.86, 23.299], [9.196, 7.858, 21.828], [3.947, 4.361, 21.824], [1.192, 0.867, 19.28], [6.041, 2.546, 17.616], [1.091, 4.16, 19.283], [2.274, 6.043, 19.22], [-0.192, 6.108, 21.541], [0.548, 3.608, 16.38], [3.557, 6.145, 17.74], [6.452, 4.373, 19.401], [-0.192, 2.608, 21.543], [2.877, 9.845, 16.102], [8.929, 4.37, 19.68], [1.036, 7.826, 19.597], [0.14, 7.858, 23.353], [1.285, 9.607, 22.927], [9.196, 4.358, 21.829], [8.869, 9.354, 17.644], [7.829, 7.86, 23.302], [7.829, 0.858, 23.3], [9.294, 0.628, 12.68], [5.066, 0.799, 17.921], [3.948, 0.861, 21.825], [7.537, 9.578, 19.224], [5.058, 9.611, 21.537], [6.463, 0.813, 19.442], [7.78, 6.112, 21.343], [3.627, 4.322, 19.696], [10.17, 3.646, 12.923], [-0.365, 0.653, 17.672], [7.605, 9.216, 15.52], [9.423, 6.681, 13.011], [4.266, 0.696, 16.001], [4.082, 1.652, 13.316], [8.923, 10.044, 10.595], [8.123, 2.859, 11.679], [1.082, 9.24, 17.431], [9.573, 0.497, 15.457], [8.937, 2.685, 15.056], [5.893, 10.169, 13.601], [4.038, 8.293, 15.99], [1.551, 1.175, 16.636], [9.809, 8.375, 14.669], [4.922, 4.428, 17.919], [4.304, 3.214, 11.046]]}, "run_times": ["melt and quench of 2 cells with the learned potential PET-MAD, 64 runs (161 atoms): 2,335 to 5,266 s each on 4 vCPUs (AMD EPYC, Intel Xeon).", "r²SCAN relaxation, 128 runs (161 atoms): 110 to 1,275 s each on 16 vCPUs (AMD EPYC, Intel Xeon).", "HSE06 single point, 4 runs (161 atoms): 382 to 676 s each on 16 vCPUs (AMD EPYC)."]}